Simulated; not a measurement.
{"formula": "Fe14GaGe", "space_group": "Cmmm", "property": "magnetocrystalline anisotropy and orbital moments", "method": {"name": "r²SCAN with spin–orbit coupling, in the projected form, by second variation, summed by tetrahedra, without the spins' canting", "program": "dft", "known_error": "On 20 ferromagnetic metals in our tests, given their measured structures and orders, it had the measured easy direction for 16 and the anisotropy constant within a factor of two for 10, but another order can reverse its sign. r²SCAN has no unique form for spins that can tilt. On 60 random magnets with small cells, in the DFT code but with smearing, older PAW data and coarser k-meshes, the spin–orbit part in its multicollinear form, which we trust less, differed from the projected form's by a median of 21%, and had the other sign for 6."}, "notes": ["The anisotropy field is 2K/M, the magnetic hardness is √(K/μ₀M²), and the bound on the energy product is for a coercivity as large as that field.", "The anisotropy is for 0 K, and includes the dipolar energy. We haven't tested the orbital moments against measurements.", "An element's sites are numbered as they come in the structure.", "The remaining notes are on the crystal's structure and ground state.", "r²SCAN puts the magnetic metals Cr, Fe and Co too low in energy beside many of their compounds, so one that has been made can seem unstable, most of all where that element is among its competing phases.", "r²SCAN can give a metal moments that are too large, or that the real one lacks, and can choose the wrong order."], "values": {"anisotropy_constant_MJ_per_m3": 0.29, "anisotropy_energy_meV_per_magnetic_atom": 0.025, "easy_axis": "a", "hard_axis": "b", "direction_is_clear_of_the_k_point_error": true, "anisotropy_field_T": 0.33, "magnetic_hardness_parameter": 0.27, "bound_on_the_energy_product_kJ_per_m3": 496, "spin_magnetisation_T": 2.21, "orbital_moments_μB": {"spins along a": {"Fe1": 0.05, "Fe2": 0.05, "Fe3": 0.052, "Fe4": 0.078, "Fe5": 0.048, "Fe6": 0.057}, "spins along c": {"Fe1": 0.048, "Fe2": 0.048, "Fe3": 0.05, "Fe4": 0.051, "Fe5": 0.048, "Fe6": 0.053}}}, "structure": {"cell": {"a": 5.994, "b": 8.007, "c": 7.979}, "sites": [["Fe", "2a", 0, 0, 0], ["Fe", "2b", 0.5, 0, 0], ["Fe", "4e", 0.25, 0.25, 0], ["Fe", "4f", 0.25, 0.25, 0.5], ["Fe", "8n", 0, 0.2503, 0.2537], ["Fe", "8o", 0.2498, 0, 0.2452], ["Ga", "2c", 0.5, 0, 0.5], ["Ge", "2d", 0, 0, 0.5]], "relaxed_in": "r²SCAN", "starting_structure": "a calculated one from the Alexandria database"}, "ground_state": {"method": "r²SCAN", "program": "dft", "energy_above_hull_meV_per_atom": 28, "magnetic_order": "ferromagnetic"}, "notes_on_the_results": {"notes": ["Spin–orbit coupling is added to the collinear state by second variation. In r²SCAN the spin moments within atomic spheres are Fe1 2.77, Fe2 2.76, Fe3 2.86, Fe4 2.56, Fe5 2.77, Fe6 2.74, Ga −0.12, Ge −0.11 μB.", "The easiest direction is a. Spins along c cost 0.0249 meV per magnetic atom more, and along b, the hardest, 0.0453. The barrier between the first two is K = 0.292 MJ/m³, to within about 0.030 from the k-points and how they are summed.", "In meV per magnetic atom, the energy along c less that along a is made of +0.0173 from spin–orbit coupling in second variation with smearing, −0.0016 from removing the smearing and +0.0091 from the dipolar fields between the atoms (without a sample's shape). Half the change in each element's spin–orbit energy is Fe +0.0214, Ga −0.0024, Ge −0.0018. That splits what two elements cause together equally between them, and would add up to the first part if second order were exact.", "Orbital moments are means over a site's atoms, projected on orthogonalised (Löwdin) atomic orbitals, in second variation, and positive where parallel to the atom's spin.", "The dipolar part is summed over the spin density of the run without spin–orbit coupling. It leaves out each atom's field on itself, taking an atom to be all the points that lie nearest to it. With touching spheres as the atoms, it would be +0.0089 meV per magnetic atom, in place of +0.0091.", "In its projected form, r²SCAN sees the spin density only along the direction that is being tested, so a tilt of the spins away from that direction has no exchange field. Symmetry lets the spins cant when they lie along some of these directions. The projected form leaves out the energy of that canting, which can exceed the whole anisotropy, and reverse its sign.", "The finest k-mesh has 2,048 points. The directions' energies are summed on it by tetrahedra, which have no smearing but converge more slowly with the k-mesh. The density, the spin and orbital moments and the elements' shares have a Gaussian smearing of 0.1 eV. The PAW data and the cutoff, of 561 eV, are the defaults of the DFT code."]}, "run_times": {"this_property": ["r²SCAN single point (16 atoms, 256 k-points, spin-polarised): 57 s on 8 vCPUs (Intel Xeon).", "NumPy and SciPy, dipolar sum over the spin density: 10 s on 8 vCPUs (Intel Xeon).", "r²SCAN single point with force-theorem magnetic anisotropy, continued from the converged state (16 atoms, 256 k-points, 2,048-point k-mesh for the non-self-consistent bands, spin-polarised): 17 min on 8 vCPUs (Intel Xeon).", "Together these used 2.4 vCPU-hours."]}}